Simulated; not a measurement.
{"formula": "IrVSe4", "space_group": "Cm", "property": "one free layer's structure and bands, and the energy to peel it off the crystal", "method": {"name": "r²SCAN+rVV10, with HSE06 for the gap that is marked so", "program": "dft", "known_error": "In our tests its exfoliation energies lay within the wide scatter of measurements for three crystals and 35% under the one measurement for a fourth, the gaps of 11 monolayers were on average a fifth narrower than tunnelling spectra give on a substrate (which itself narrows them), and the ionisation energies of three dichalcogenides were within 0.15 eV of the usual values on a substrate, so that with the narrow gaps their affinities came out 0.4 to 0.6 eV too large, while wide-gap BN's ionisation energy was 1.5 eV too small. Those tests were all without HSE06."}, "notes": ["X lies along the layer's a, and Y along its b.", "The layer is polar, so its ionisation energies and affinities are for its lower face and then its upper one, by the heights in its structure.", "The layer's other figures leave out spin–orbit coupling.", "The shortest contact between the crystal's layers is Se–Se.", "The layer was relaxed with about 14 Å of vacuum between its images, keeping its symmetry, and wasn't tested for distortions or unstable vibrations. Its cell is converged to about 0.3% by its stress, with any steps made between relaxations in fixed cells.", "The space group and the ground state are the bulk crystal's, as are the sizes of the errors in the later notes, though their warnings about the method hold for the layer too."], "caution": "Some of these results are doubtful; see the notes after them.", "structure": {"free_layer": {"layer_group_in_its_standard_setting": "pm11", "cell": {"a": 3.495, "b": 5.745, "gamma": 90.0}, "columns": ["element", "x", "y", "height_Å"], "atoms": [["Ir", 0.0, 0.0634, 0.05], ["V", 0.5, 0.6678, -0.052], ["Se", 0.0, 0.7591, -1.692], ["Se", 0.5, 0.2665, -1.261], ["Se", 0.0, 0.4418, 1.317], ["Se", 0.5, 0.9363, 1.692]], "relaxed_in": "r²SCAN+rVV10"}, "bulk_crystal": {"cell": {"a": 13.05, "b": 3.512, "c": 5.777, "beta": 110.95}, "sites": [["Ir", "2a", 0, 0, 0], ["V", "2a", 0.4915, 0, 0.596], ["Se", "2a", 0.1021, 0, 0.4609], ["Se", "2a", 0.3931, 0, 0.1149], ["Se", "2a", 0.634, 0, 0.9801], ["Se", "2a", 0.8579, 0, 0.5812]], "relaxed_in": "r²SCAN+rVV10", "starting_structure": "a calculated one from the Alexandria database"}}, "values": {"exfoliation_energy_meV_per_Å2": 22.6, "exfoliation_energy_meV_per_atom": 76, "layer_band_gap_eV": 0.39, "layer_gap_is_direct": null, "layer_least_direct_gap_eV": 0.46, "layer_least_direct_gap_at": "a point near Γ", "layer_band_gap_hse06_eV": 1.02, "layer_band_gap_with_spin_orbit_eV": 0.29, "layer_ionisation_energy_eV": [5.51, 5.54], "layer_electron_affinity_eV": [5.13, 5.15], "layer_step_in_vacuum_level_eV": 0.02, "layer_magnetic_order": "none", "layer_thickness_between_outermost_nuclei_Å": 3.38, "layer_strain_when_freed_percent": -0.5, "layer_spacing_in_the_crystal_Å": 6.09, "shortest_contact_between_layers_Å": 3.61}, "ground_state": {"method": "r²SCAN+rVV10", "program": "dft", "energy_above_hull_meV_per_atom": 8, "magnetic_order": "none"}, "notes_on_the_results": {"notes": ["The layer's gap comes out indirect, with its valence top at a point 0.1 of the way from Γ to X and its conduction bottom at Y, but by under 0.1 eV, too little for the method to settle.", "In HSE06, by the DFT code, at the same positions and without spin–orbit coupling or a dipole correction, the layer's gap is 1.02 eV, direct or nearly so. The crystal's gap in HSE06 is 0.57 eV.", "In the DFT code's r²SCAN+rVV10, with no dipole correction, the layer's gap is 0.29 eV with spin–orbit coupling and 0.39 eV without. The gaps alone don't show whether it has inverted the bands.", "The remaining notes are on the crystal's structure and ground state.", "The ground state's bands, in r²SCAN+rVV10, touch or overlap only slightly, and that functional can close a real gap.", "Spin–orbit coupling takes the ground state's density of states at the Fermi level from 0.06 to 0.09 per eV per atom."]}, "run_times": {"this_property": ["r²SCAN+rVV10 single point, 7 runs (6 atoms, 1,760 k-points): 41 to 50 s each on 16 vCPUs (AMD EPYC), summing to 5.1 min.", "r²SCAN+rVV10 single point, 3 runs (6 atoms): from 10 s (30 k-points) to 42 s (160 k-points, cell with vacuum) on 4 vCPUs (AMD EPYC), summing to 72 s.", "r²SCAN+rVV10 relaxation in a fixed cell, 4 runs (6 atoms, 160 k-points, cell with vacuum): from 17 s to 20 s (both of those: 5 steps) on 16 vCPUs (AMD EPYC), summing to 75 s.", "r²SCAN+rVV10 single point with band energies, 2 runs (6 atoms, 54 k-points, bands at 114 k-points, cell with vacuum): 16 to 22 s each on 16 vCPUs (AMD EPYC).", "r²SCAN+rVV10 single point with band energies, 9 runs (6 atoms, 54 k-points, cell with vacuum): from 10 s (bands at 7 k-points) to 34 s (bands at 50 k-points) on 4 vCPUs (AMD EPYC), summing to 2.6 min.", "HSE06 single point with band energies (6 atoms, 70 k-points, bands at 3 k-points): 40 s on 32 vCPUs (AMD EPYC).", "HSE06 single point with band energies, 3 runs (6 atoms, 135 k-points): from 35 s (bands at 15 k-points) to 41 s (bands at 14 k-points) on 16 vCPUs (AMD EPYC), summing to 1.9 min.", "HSE06 single point (6 atoms, 135 k-points): 63 s on 16 vCPUs (AMD EPYC).", "r²SCAN+rVV10+SOC single point with band energies, 2 runs (6 atoms, 30 k-points): 19 s (bands at 14 k-points) and 29 s (with a search for the band edges over many further k-points) on 16 vCPUs (AMD EPYC).", "Together these used 3.5 vCPU-hours."]}}